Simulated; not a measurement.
{"formula": "CH3NH3F", "space_group": "R3m", "property": "phonon spectrum", "method": {"name": "harmonic phonons by finite displacements in r²SCAN+rVV10", "program": "The DFT code for the forces and phonopy 4.13 for the interpolation, with our own scripts for the force constants and sums", "known_error": "In our tests of r²SCAN on insulators without moments, the highest optical frequency at Γ, without any longitudinal shift, was typically 1.3% from the measured one (91 crystals) and the entropy at 298 K 1.2% (62), with nine in ten within about 6 and 4%, but one soft polar mode was 30% too low."}, "notes": ["The force constants are from frozen waves at 8 distinct wavevectors, on a superlattice that is at least 13 Å across.", "The LO–TO splitting is from Born charges and ε∞ found by perturbation theory with r²SCAN.", "The sums over the modes are given whether or not the crystal survives to each temperature, and leave out anharmonicity and thermal expansion.", "The low modes, which move whole molecules or free atoms against one another, weren't tested against measurement.", "An instability between the calculated wavevectors could be missed, as could a weak one to a uniform strain.", "The Debye temperature is that of a Debye spectrum with the same mean frequency, and can lie far from the usual one, which rests on the sound waves.", "The dispersion's lines are in the reciprocal axes of the conventional cell, and run from Γ up to the wave that doubles the primitive cell. A point with * is interpolated, which is least sure for the lowest branches, and can make a real mode imaginary. At ζ = 0 the longitudinal modes have their shift for that direction.", "Wavevectors q are in the reciprocal axes of the conventional cell.", "The remaining notes are on the crystal's structure and ground state.", "In a crystal of molecules, the gap in r²SCAN+rVV10 was typically 35 to 45% narrower than by G₀W₀ in our tests."], "caution": "The crystal's structure or ground state is in some doubt; see the notes after the results.", "structure": {"cell": {"a": 4.421, "c": 12.953}, "sites": [["C", "3a", 0, 0, 0], ["H", "9b", 0.1291, 0.8709, 0.141], ["H", "9b", 0.1995, 0.8005, 0.638], ["N", "3a", 0, 0, 0.1143], ["F", "3a", 0, 0, 0.5013]], "relaxed_in": "r²SCAN+rVV10", "starting_structure": "a calculated one from the Open Quantum Materials Database"}, "values": {"has_imaginary_modes": false, "highest_frequency_cm-1": 3132, "optical_frequencies_at_gamma_cm-1": [116, 116, 177, 197, 300, 300, 650, 1027, 1027, 1029, 1339, 1339, 1476, 1518, 1518, 1593, 1715, 1715, 2867, 2867, 3012, 3037, 3125, 3125], "frequencies_at_zone_boundary_cm-1": {"q = (0, 1/2, 1)": [54, 61, 109, 129, 169, 245, 267, 291, 315, 684, 1019, 1025, 1029, 1346, 1372, 1457, 1503, 1519, 1588, 1685, 1719, 2866, 2934, 3036, 3050, 3125, 3130], "q = (0, 0, 3/2)": [75, 75, 112, 112, 130, 200, 207, 302, 302, 648, 1006, 1006, 1030, 1363, 1363, 1476, 1518, 1518, 1604, 1709, 1709, 2867, 2867, 3015, 3065, 3124, 3124], "q = (1/2, 0, 1/2)": [89, 100, 114, 118, 143, 240, 289, 291, 324, 684, 1014, 1026, 1036, 1347, 1351, 1457, 1504, 1521, 1590, 1691, 1723, 2866, 2944, 3032, 3060, 3124, 3132]}, "dispersion_cm-1": {"(ζ, 0, 0)": {"ζ = 0": [0, 0, 0, 116, 117, 177, 197, 300, 415, 650, 1027, 1029, 1032, 1339, 1341, 1476, 1518, 1521, 1593, 1715, 1715, 2867, 2993, 3012, 3037, 3125, 3125], "ζ = 3/4": [71, 85, 114, 122, 154, 208, 224, 295, 338, 666, 1010, 1022, 1031, 1356, 1357, 1466, 1511, 1520, 1592, 1700, 1715, 2867, 2915, 3023, 3059, 3125, 3128], "ζ = 3/2": [54, 61, 109, 129, 169, 245, 267, 291, 315, 684, 1019, 1025, 1029, 1346, 1372, 1457, 1503, 1519, 1588, 1685, 1719, 2866, 2934, 3036, 3050, 3125, 3130]}, "(ζ, ζ, 0)": {"ζ = 0": [0, 0, 0, 116, 117, 177, 197, 300, 415, 650, 1027, 1029, 1032, 1339, 1341, 1476, 1518, 1521, 1593, 1715, 1715, 2867, 2993, 3012, 3037, 3125, 3125], "ζ = 1/3*": [78, 99, 111, 147, 162, 245, 280, 291, 307, 689, 1023, 1025, 1027, 1346, 1362, 1455, 1507, 1512, 1588, 1691, 1717, 2866, 2941, 3035, 3055, 3125, 3131], "ζ = 1/2": [54, 61, 109, 129, 169, 245, 267, 291, 315, 684, 1019, 1025, 1029, 1346, 1372, 1457, 1503, 1519, 1588, 1685, 1719, 2866, 2934, 3036, 3050, 3125, 3130]}, "(0, 0, ζ)": {"ζ = 0": [0, 0, 0, 116, 116, 197, 233, 300, 300, 650, 1027, 1027, 1032, 1339, 1339, 1476, 1518, 1518, 1599, 1715, 1715, 2867, 2867, 3036, 3041, 3125, 3125], "ζ = 3/4*": [46, 46, 82, 116, 116, 201, 225, 300, 300, 649, 1016, 1016, 1030, 1352, 1352, 1476, 1518, 1518, 1602, 1712, 1712, 2867, 2867, 3021, 3058, 3124, 3124], "ζ = 3/2": [75, 75, 112, 112, 130, 200, 207, 302, 302, 648, 1006, 1006, 1030, 1363, 1363, 1476, 1518, 1518, 1604, 1709, 1709, 2867, 2867, 3015, 3065, 3124, 3124]}}, "density_of_states": {"bin_width_cm-1": 200, "percent_of_modes": [19, 14, 0, 4, 0, 11, 7, 15, 7, 0, 0, 0, 0, 0, 7, 15]}, "mean_frequency_cm-1": 1323, "mean_frequency_by_element_cm-1": {"C": 696, "H": 1719, "N": 699, "F": 195}, "debye_temperature_of_the_mean_frequency_K": 2538, "widest_gap_cm-1": 1143, "branch_groups": [{"branches": 5, "range_cm-1": [0, 169], "kinetic_energy_percent": {"C": 34, "F": 32, "H": 18, "N": 16}}, {"branches": 4, "range_cm-1": [176, 415], "kinetic_energy_percent": {"F": 35, "H": 35, "N": 28}}, {"branches": 1, "range_cm-1": [648, 689], "kinetic_energy_percent": {"H": 99}}, {"branches": 3, "range_cm-1": [1006, 1036], "kinetic_energy_percent": {"H": 66, "C": 20, "N": 14}}, {"branches": 2, "range_cm-1": [1339, 1372], "kinetic_energy_percent": {"H": 76, "N": 12, "C": 12}}, {"branches": 1, "range_cm-1": [1455, 1476], "kinetic_energy_percent": {"H": 85, "C": 14}}, {"branches": 2, "range_cm-1": [1503, 1521], "kinetic_energy_percent": {"H": 97}}, {"branches": 1, "range_cm-1": [1587, 1604], "kinetic_energy_percent": {"H": 90}}, {"branches": 2, "range_cm-1": [1685, 1723], "kinetic_energy_percent": {"H": 98}}, {"branches": 2, "range_cm-1": [2866, 2993], "kinetic_energy_percent": {"H": 92}}, {"branches": 2, "range_cm-1": [3012, 3065], "kinetic_energy_percent": {"H": 95}}, {"branches": 2, "range_cm-1": [3124, 3132], "kinetic_energy_percent": {"H": 90}}], "zero_point_energy_meV_per_atom": 246.0, "vibrational_free_energy_meV_per_atom": {"50 K": 246, "100 K": 245, "200 K": 238, "298 K": 228, "600 K": 181, "1000 K": 85}, "vibrational_entropy_J_per_K_mol_atoms": {"50 K": 1.2, "100 K": 3.8, "200 K": 8.1, "298 K": 11.3, "600 K": 19.0, "1000 K": 27.0}, "isochoric_heat_capacity_J_per_K_mol_atoms": {"50 K": 2.4, "100 K": 5.0, "200 K": 7.4, "298 K": 8.9, "600 K": 13.5, "1000 K": 17.8}, "isochoric_specific_heat_at_298_K_J_per_g_K": 1.56, "mean_on_site_force_constant_N_per_m": {"C": 856, "H": 232, "N": 922, "F": 58}, "rms_displacement_along_one_axis_at_298_K_Å": {"C": 0.212, "H": 0.25, "N": 0.169, "F": 0.182}, "rms_displacement_along_one_axis_at_0_K_Å": {"C": 0.094, "H": 0.151, "N": 0.076, "F": 0.081}, "rms_displacement_by_axis_at_298_K_Å": {"C": {"c": 0.186, "perpendicular to c": 0.224}, "H": {"c": 0.235, "perpendicular to c": 0.258}, "N": {"c": 0.186, "perpendicular to c": 0.16}, "F": {"c": 0.211, "perpendicular to c": 0.165}}}, "ground_state": {"method": "r²SCAN+rVV10", "program": "dft", "energy_above_hull_meV_per_atom": 72, "magnetic_order": "none"}, "notes_on_the_results": {"notes": ["The optical frequencies at Γ are without the shift of the longitudinal modes, which takes none above the highest.", "The zone's boundary is listed only where a wave doubles the cell. The softest mode there has 45% of its kinetic energy on F, 30% on C, 13% on H and 12% on N. H moves furthest.", "The remaining notes are on the crystal's structure and ground state.", "Learned potentials relaxed some other structures of this formula and put them higher, and DFT didn't calculate them, so one may still be lower."]}, "run_times": {"this_property": ["r²SCAN+rVV10 single point, 54 runs: from 4 s (9 atoms, 128 k-points) to 19 s (18 atoms, 64 k-points) on 4 vCPUs, summing to 11 min.", "r²SCAN+rVV10 single point, 60 runs (36 atoms, 32 k-points): 4 to 14 s each on 16 vCPUs, summing to 8.9 min.", "r²SCAN DFPT permittivity and Born charges with their ground state (9 atoms, 5×5×5 k-mesh, further k-points of its own for the field's response): 5 s on 4 vCPUs (AMD EPYC).", "phonopy, phonon spectrum and thermal properties from given force constants (9 atoms): 4 s on 4 vCPUs (Intel Xeon).", "phonopy, phonon density of states from given force constants (9 atoms): 3 s on 4 vCPUs (AMD EPYC).", "phonopy, phonon dispersion from given force constants (9 atoms): 2 s on 4 vCPUs (AMD EPYC).", "Together these used 3.1 vCPU-hours."]}}